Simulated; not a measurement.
{"formula": "Ba3Mg2In4", "space_group": "C2/m", "property": "optical response and colour of a metal", "method": {"name": "r²SCAN", "program": "dft", "known_error": "In our tests on 21 metals, its reflectance near 633 nm missed the measured one by 4 percentage points in the median, but by 19 to 28 in copper, TiN and AuAl₂, and in an earlier test by 38 in VN."}, "notes": ["The spectrum is that of independent particles, without local fields or spin–orbit coupling. The free electrons' damping isn't calculated, but taken as 0.1 eV. The transitions between bands are smeared by 0.1 eV, and their lifetimes, which would smooth peaks and dips, are left out.", "A reflectance is a flat surface's at normal incidence, and the colour is that of its mirror reflection in daylight. They and ε are means over polarisations. The film is free-standing and has that mean ε, and the sunlight is AM1.5G. The sphere is far smaller than the wavelength, and a value for a range is a mean over photon energy. The dip is the lowest clear local minimum from 390 to 750 nm, and its place is only rough.", "The lowest plasmon is taken as the first energy at which ε₁ rises through zero with an ε₂ under 2, or under 5 if that zero is sharp. The strongest peak of energy loss can lie far higher. Over 8 eV ε₁ often grazes zero, so the plasmon can be many eV wide, and another zero could have counted. Its energy hasn't been tested against measurement."], "structure": {"cell": {"a": 12.662, "b": 5.148, "c": 10.035, "beta": 106.78}, "sites": [["Ba", "2a", 0, 0, 0], ["Ba", "4i", 0.3653, 0, 0.312], ["Mg", "4i", 0.3286, 0, 0.6603], ["In", "4i", 0.0891, 0, 0.4196], ["In", "4i", 0.2718, 0, 0.9324]], "relaxed_in": "r²SCAN", "starting_structure": "a calculated one from the Alexandria database"}, "values": {"unscreened_plasma_energy_of_free_electrons_eV": 2.34, "least_unscreened_plasma_energy_over_polarisations_eV": 1.78, "polarisation_of_plasmon_and_onset": "in the direction in which the crystal conducts best", "lowest_plasmon_eV": 10.05, "interband_onset_eV": null, "reflectance_percent": {"450 nm": 51, "550 nm": 50, "633 nm": 51, "650 nm": 53}, "permittivity_at_633_nm": {"ε1": -2.1, "ε2": 14}, "dip_in_reflectance": {"wavelength_nm": 500, "reflectance_percent": 48}, "interband_ε2": {"0.5 eV": 37, "0.75 eV": 33, "1 eV": 23, "1.25 eV": 21, "1.5 eV": 19, "2 eV": 14, "3 eV": 11, "5 eV": 4.3}, "plasmonic_quality_−ε1/ε2_at_633_nm": 0.15, "colour_CIELAB": {"L*": 76, "a*": 1, "b*": -1, "C*": 2}, "sunlight_absorbed_by_an_opaque_piece_percent": 47, "daylight_through_a_10_nm_film_percent": 31, "width_of_hyperbolic_range_eV": 0.0, "absorption_of_a_small_sphere_in_water_um2_per_um3": {"400 to 700 nm": 20, "700 to 1350 nm": 6.5}, "mean_interband_ε2_from_800_to_2500_nm": 26}, "ground_state": {"method": "r²SCAN", "program": "dft", "energy_above_hull_meV_per_atom": 51, "magnetic_order": "none"}, "notes_on_the_results": {"notes": ["The free electrons' plasma energy is 2.34 eV (2.8 along b, 2.3 at 21° from a and 1.8 at 38° from c). The plasmon is given for light polarised in the direction in which the crystal conducts best. That polarisation's ε₁ first rises through zero at 0.65 eV, but with an ε₂ of 40 that is too damped to count as a plasmon. The lowest zero that is sharp, or has little loss, is the plasmon at 10.05 eV.", "For light polarised in the direction in which the crystal conducts best, the ε₂ of the transitions between bands is already over 1 at 0.3 eV, the lowest energy that is looked at, so no onset is given. A clear window, in which it stays under 1 just above the plasmon, is looked for only where the plasmon lies under 5 eV.", "At 633 nm, by axis, ε is −6.8 + 17i at 28° from a, −0.20 + 12i along b and 0.58 + 14i at 45° from c. Depending on the polarisation, the reflectance runs from 46 to 60%, a contrast of 14 points.", "The absorption of a small sphere of it in water has no strong, clear peak between 0.5 and 5 eV, but rises to 122 μm² per μm³ by 5 eV. The sphere's plasmon needs ε₁ near −3.5 and a small ε₂.", "From 0.69 eV to 1.87 eV, ε₁ is negative for one polarisation and positive for another, and that is the widest of several such stretches. But to count as hyperbolic it has to be larger in size than ε₂ in both, and no such range is 0.05 eV wide. Within that stretch it comes nearest at 1.36 eV, where ε is −5.4 + 19i along b and 7.4 + 20i perpendicular to the ab plane."]}, "run_times": {"this_property": ["r²SCAN single point with independent-particle optics (9 atoms, 200 k-points, 100-point k-mesh for the optics, 151 bands, k·p interpolation between the k-points): 1.9 min on 4 vCPUs (AMD EPYC)."]}}